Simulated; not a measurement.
{"formula": "CuAsO4", "space_group": "C2/m", "property": "effective masses", "method": {"name": "r²SCAN+rVV10 without spin–orbit coupling or phonons, as the bare bands' conductivity masses, averaged over each edge's carriers at 300 K", "program": "The DFT code and BoltzTraP2 26.3.1"}, "notes": ["The layers lie in the bc plane.", "A carrier's mass is the harmonic mean over directions.", "The distance to the next band is the least at one k-point, among the states within 0.1 eV of the edge.", "Coordinates of k are in the reciprocal axes of the conventional cell.", "The remaining notes are on the crystal's structure and ground state.", "In our tests on oxides and fluorides of Cu or Ag that is beyond divalent, the gap in r²SCAN+rVV10 was typically 45 to 65% narrower than HSE06's, which may itself be too wide."], "caution": "Some of these results are doubtful; see the notes after them.", "structure": {"cell": {"a": 9.308, "b": 2.714, "c": 5.533, "beta": 89.29}, "sites": [["Cu", "2a", 0, 0, 0], ["As", "2d", 0, 0.5, 0.5], ["O", "4i", 0.1202, 0, 0.5816], ["O", "4i", 0.4219, 0, 0.8221]], "relaxed_in": "r²SCAN+rVV10", "starting_structure": "a calculated one from the Alexandria database"}, "values": {"electron_mass_mₑ": 3.5, "electron_masses_by_direction_mₑ": {"along b": 2.4, "at 8° from c": 2.6, "at 8° from the normal to the bc plane": 21}, "electron_mass_within_layers_mₑ": 2.5, "electron_density_of_states_mass_mₑ": 5.9, "effective_density_of_conduction_states_at_300_K_per_cm3": 3.6e+20, "conduction_bottom_at": "near k = (0, 0.27, 0.5)", "distance_to_the_next_conduction_band_eV": 4.45, "hole_mass_mₑ": 3.1, "hole_masses_by_direction_mₑ": {"at 26° from the normal to the ab plane": 2.2, "along b": 3.1, "at 4° from [101]": 4.8}, "hole_mass_within_layers_mₑ": 2.8, "hole_density_of_states_mass_mₑ": 3.3, "effective_density_of_valence_states_at_300_K_per_cm3": 1.5e+20, "valence_top_at": "zone-boundary point k = (1, 0, 0)", "distance_to_the_next_valence_band_eV": 1.01}, "ground_state": {"method": "r²SCAN+rVV10", "program": "dft", "energy_above_hull_meV_per_atom": 129, "magnetic_order": "none"}, "notes_on_the_results": {"notes": ["The gap of these bands, 0.82 eV, is well under HSE06's with spin–orbit coupling, 2.24, but HSE06 can overstate the gaps of such compounds, so either may be the nearer.", "The remaining notes are on the crystal's structure and ground state.", "Another structure of this formula, one built by analogy with a form of AuAsO₄, in space group C2/c, lies 50 meV per atom below the crystal."], "on_the_method": {"known_error": "We have no test on bands as narrow as its electrons' and holes', whose masses depend strongly on the functional, and whose real carriers often hop as small polarons."}}, "run_times": {"this_property": ["r²SCAN+rVV10 single point with band energies, 3 runs (6 atoms, 384 k-points): from 9 s (bands at 1 k-point) to 11 s (bands at 208 k-points) on 4 vCPUs (AMD EPYC), summing to 30 s.", "r²SCAN+rVV10 single point with band energies, 3 runs (6 atoms, 384 k-points): from 6 s (bands at 293 k-points) to 7 s (bands at 320 k-points) on 16 vCPUs (AMD EPYC), summing to 19 s.", "BoltzTraP2, band interpolation and Boltzmann transport (6 atoms, 2 bands, 654 irreducible k-points): 13 s on 4 vCPUs (AMD EPYC).", "Together these used 7.9 vCPU-minutes."]}}